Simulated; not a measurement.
{"formula": "KLi3Mn4F12", "space_group": "Im-3", "property": "magnetic ground state among collinear orders", "method": {"name": "r²SCAN+U (U = 1.7 eV on Mn)", "program": "dft", "known_error": "On oxides and halides with a U in our tests, it told rightly whether a magnet has a net moment or is an antiferromagnet in 158 of 184, missed measured ordered moments by 0.3 μB on average, and gave an order to 10 of 11 that really have none. Its competing phases and elements may have used any of our builds. Put on one zero, their energies agreed within 0.13 meV per atom in nine of ten, but about one magnetic run in fifty ended in another state."}, "notes": ["The moments are spins alone, and a site's is that within a sphere whose radius is about 0.4 of its atom's shortest bond.", "In our tests on five chlorides and bromides, the gap in r²SCAN with a U was up to 1.5 eV too narrow. We have tested no fluoride, whose gap may be several eV too narrow."], "caution": "Some of these results are doubtful; see the notes after them.", "values": {"magnetic_order": "antiferromagnetic", "kind_of_order_is_decided_in_this_method": true, "net_moment_μB_per_formula_unit": 0.0, "site_moments_μB": {"Mn": [4.26, -4.26]}, "list_of_orders": [{"order": "the ground state's order (spins opposed in all of the Mn–Mn pairs at 3.92 Å)", "energy_meV_per_magnetic_atom": -19.6}, {"order": "spins opposed in 2/3 of the Mn–Mn pairs at 3.92 Å", "energy_meV_per_magnetic_atom": -12.9}, {"order": "spins opposed in half of the Mn–Mn pairs at 3.92 Å", "energy_meV_per_magnetic_atom": -9.8}, {"order": "spins opposed in 1/3 of the Mn–Mn pairs at 3.92 Å", "energy_meV_per_magnetic_atom": -6.4}, {"order": "parallel spins", "energy_meV_per_magnetic_atom": 0}]}, "structure": {"cell": {"a": 7.838}, "sites": [["K", "2a", 0, 0, 0], ["Li", "6b", 0, 0.5, 0.5], ["Mn", "8c", 0.25, 0.25, 0.25], ["F", "24g", 0, 0.1715, 0.3165]], "relaxed_in": "r²SCAN+U (U = 1.7 eV on Mn)", "starting_structure": "a calculated one from the Alexandria database"}, "ground_state": {"method": "r²SCAN+U", "program": "dft", "energy_above_hull_meV_per_atom": 39}, "notes_on_the_results": {"notes": ["By their coarse meshes of k-points, the list's energies can be several meV off.", "Spins are opposed in all of the Mn–Mn pairs at 3.92 Å and in none at 5.54 Å. The spins form alternating (111) layers, 2.3 Å apart.", "This is the lowest state found from five collinear starts. The list's distances and energies, per Mn, are from rougher runs with fewer k-points, on the structure relaxed from parallel spins. With the full k-points, and relaxed only where that promised a gain, this state lies 19.6 meV per Mn below parallel spins. Relaxing this order promised next to no gain, so its structure is the one to which the parallel start relaxed."]}}